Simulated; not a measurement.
{"material": "amorphous Ge₃₈Si₂₅Te₂₉Se₈", "family": "selector and phase-change alloys", "design": {"base": "Ge", "second": "Te", "second_percent": 29, "third": "Si", "third_percent": 25, "fourth": "Se", "fourth_percent": 8}, "nominal_atomic_percent": {"Ge": 38.0, "Se": 8.0, "Si": 25.0, "Te": 29.0}, "method": "One cell of this glass, which learned potentials quenched from the melt and DFT then relaxed. One cell's values scatter about the glass's. The melts were cooled under a load, which was chosen to bring six trial glasses near their measured densities. So fast a quench leaves more disorder than a real glass has, and the composition may really crystallise or unmix. VASP then calculated the cells in r²SCAN+rVV10 at one k-point, without spin. A cell counts as relaxed if no force is over 0.15 eV/Å. A learned potential proposes how the ions follow a strain or a field, and directions in which it slides are pinned. That can leave one cell's modulus a fifth too high. The moduli are Voigt's averages, an upper bound. Neighbours are counted within 0.4 Å of the sum of their covalent radii but not across four-membered rings, and their means are over the atoms. The mean bond length averages each kind of bond's median. The formation energy is from the elements' crystals and molecules, whose runs had their own cutoff and k-meshes, with no correction. The electrons' responses are plain r²SCAN's. The spectrum is of independent electrons on a finer mesh, with the empty bands raised by HSE06's shift. Tauc's line is fitted where α is 100,000 to 400,000 per cm. The index is at 1550 nm, from that spectrum alone. The index leaves out the defects' absorption, below the Tauc gap or under 0.25 eV in r²SCAN. A nearly gapless cell's index can be a fifth from the others'.", "check_against_measurements": {"summary": "Against measurements on chalcogenide films and glasses, this method's mean error, and its root-mean-square error in a change, were: density 3% low and 4% (32 cases, and 1 with no value); Young's modulus 14% low and 20% (32 cases); index 7% high and 11% (18 cases); dielectric constant κ 4% high and 24% (8 cases, and 2 with no value); Tauc gap 22% low and 29% (27 cases). Over amorphous materials of all sorts, they were 1% high and 2% for 50 bond lengths, and 1% high and 13% for 53 coordination numbers. Between like materials the Tauc gap did no better than predicting no change. There were too few cases to judge dielectric constant κ. No formation energy or thermal conductivity was compared.", "properties": {"density": {"bar": "met", "least_change_taken_as_resolved": "10%"}, "Young's modulus": {"bar": "missed, with an error in a change of 20%, against a bar of 13% and 44% for predicting no change", "least_change_taken_as_resolved": "22%"}, "refractive index": {"bar": "missed, with an error in a change of 11%, against a bar of 3.5% and 22% for predicting no change", "least_change_taken_as_resolved": "13%"}, "mean bond length": {"bar": "missed, with an error in a change of 2.7% among films, against a bar of 2% and 22% for predicting no change", "least_change_taken_as_resolved": "4%"}, "mean coordination number": {"bar": "missed, with an error in a change of 13% (15% among films), against a bar of 10% and 69% for predicting no change", "least_change_taken_as_resolved": "17%"}}, "failed": {"Tauc gap, between like materials": "an error in a change of 29%, against a bar of 9% and 24% for predicting no change"}}, "atoms_in_the_cell": {"Ge": 38, "Se": 8, "Si": 25, "Te": 29}, "density_g_per_cm3": 4.64, "youngs_modulus_gpa": 38.907, "mean_coordination": 3.26, "mean_bond_length_angstrom": 2.517, "formation_energy_ev_per_atom": 0.067, "static_dielectric_constant": 16.177, "refractive_index": 4.029, "tauc_gap_ev": 0.726, "bulk_modulus_gpa": 27.326, "shear_modulus_gpa": 15.406, "electronic_dielectric_constant": 12.854, "hse06_gap_between_levels_at_gamma_ev": 0.973, "failures": [], "structure_from_the_learned_potential": {"cubic_cell_side_angstrom": 14.181, "positions_angstrom": {"Ge": [[8.19, 2.194, 2.881], [9.023, 5.169, 5.75], [11.143, 3.432, 1.121], [10.622, 1.98, 3.092], [7.745, 3.091, 5.177], [11.021, 14.055, 8.28], [1.248, 2.168, 7.82], [0.754, 13.905, 12.353], [5.53, 3.303, 2.564], [10.642, 10.662, 9.502], [4.571, 13.55, 3.973], [7.678, 6.098, 12.541], [7.694, 12.563, 12.341], [4.364, 13.02, 13.865], [7.455, 7.082, 9.223], [3.435, 1.519, 4.573], [10.738, 0.393, 13.869], [10.419, 6.132, 3.847], [0.77, 9.937, 9.1], [12.908, 7.317, 1.288], [11.989, 2.472, 13.062], [11.817, 13.67, 5.943], [5.893, 11.133, 13.329], [13.665, 7.855, 8.277], [11.266, 14.108, 2.007], [4.64, 9.416, 12.053], [10.51, 11.809, 4.865], [13.999, 1.878, 4.014], [13.766, 0.192, 2.147], [5.097, 6.227, 9.35], [7.613, 14.18, 1.816], [9.76, 11.375, 11.723], [2.38, 9.858, 13.097], [1.3, 0.85, 5.715], [12.574, 13.944, 11.402], [8.661, 3.597, 0.856], [2.023, 12.276, 13.791], [9.352, 7.343, 11.151]], "Se": [[9.117, 12.284, 8.264], [5.291, 2.523, 13.238], [7.016, 9.615, 9.141], [1.549, 5.589, 13.027], [2.746, 2.404, 9.692], [2.58, 12.886, 9.538], [11.261, 7.522, 8.59], [11.571, 12.368, 13.098]], "Si": [[1.074, 6.574, 0.884], [5.497, 13.013, 1.826], [12.158, 3.334, 6.789], [7.745, 5.772, 0.777], [12.124, 5.226, 2.368], [11.882, 1.723, 5.069], [9.176, 10.694, 6.572], [8.152, 7.1, 6.858], [7.9, 3.982, 11.315], [13.895, 4.268, 3.597], [1.7, 5.133, 2.693], [8.333, 0.285, 13.688], [6.892, 10.183, 6.816], [7.645, 2.455, 13.125], [10.053, 3.941, 7.605], [4.639, 0.546, 12.236], [5.41, 12.001, 6.809], [14.057, 6.648, 11.902], [4.792, 10.074, 9.754], [10.077, 8.494, 6.847], [11.449, 7.959, 5.045], [2.623, 0.534, 10.981], [13.485, 7.199, 5.966], [4.764, 12.321, 9.096], [13.734, 4.864, 5.845]], "Te": [[5.178, 3.529, 5.354], [5.077, 6.745, 12.055], [2.86, 2.816, 2.244], [1.145, 12.26, 2.092], [2.661, 8.576, 1.157], [6.335, 8.197, 5.436], [6.718, 13.709, 5.493], [0.185, 5.71, 9.616], [0.846, 8.357, 4.324], [8.759, 1.773, 7.228], [9.412, 12.221, 2.424], [1.897, 4.43, 6.735], [3.03, 6.629, 4.277], [6.149, 10.567, 1.706], [0.203, 9.254, 11.717], [3.177, 8.857, 8.287], [10.218, 4.251, 10.196], [12.822, 12.276, 9.342], [11.891, 6.47, 13.097], [8.843, 9.341, 12.968], [9.113, 7.503, 2.006], [5.414, 5.791, 1.699], [0.201, 1.642, 14.117], [0.071, 12.697, 5.722], [13.049, 2.083, 8.83], [3.465, 11.549, 5.272], [6.365, 13.963, 10.39], [12.022, 10.003, 3.639], [6.184, 3.772, 9.509]]}}, "structure_relaxed_by_dft": {"cubic_cell_side_angstrom": 14.077, "positions_angstrom": {"Ge": [[8.042, 2.239, 2.882], [9.087, 5.156, 5.721], [11.075, 3.402, 1.147], [10.512, 1.972, 3.143], [7.683, 3.202, 5.182], [10.946, 13.985, 8.32], [1.344, 2.109, 7.749], [0.746, 13.793, 12.241], [5.452, 3.517, 2.736], [10.439, 10.509, 9.422], [3.542, 13.052, 3.49], [7.603, 6.086, 12.407], [7.651, 12.49, 12.137], [4.506, 12.742, 13.654], [7.191, 6.879, 9.028], [3.772, 1.262, 4.554], [10.646, 0.387, 13.802], [10.462, 6.081, 3.825], [0.836, 9.896, 9.088], [12.812, 7.378, 1.303], [11.909, 2.459, 12.997], [11.775, 13.617, 5.989], [6.107, 10.803, 13.191], [13.607, 7.87, 8.209], [11.172, 13.981, 2.047], [4.624, 9.277, 11.914], [10.425, 11.806, 4.913], [14.058, 1.843, 4.085], [13.706, 0.166, 2.225], [4.802, 6.05, 9.269], [7.395, 0.009, 1.9], [9.755, 11.266, 11.691], [2.388, 9.767, 12.959], [1.572, 0.729, 5.688], [12.478, 13.784, 11.235], [8.609, 3.606, 0.871], [2.11, 12.174, 13.617], [9.122, 7.315, 10.862]], "Se": [[8.972, 12.275, 8.304], [5.262, 2.521, 13.108], [6.964, 9.517, 9.002], [1.445, 5.486, 13.008], [2.789, 2.43, 9.665], [2.503, 12.809, 9.474], [11.216, 7.485, 8.529], [11.558, 12.269, 13.058]], "Si": [[1.042, 6.571, 0.93], [5.324, 12.761, 1.845], [12.133, 3.324, 6.784], [7.759, 5.803, 0.752], [12.139, 5.204, 2.319], [11.888, 1.73, 5.061], [9.098, 10.707, 6.591], [8.084, 7.057, 6.752], [7.91, 3.948, 11.215], [13.891, 4.214, 3.563], [1.775, 5.122, 2.658], [8.237, 0.239, 13.647], [6.816, 10.192, 6.67], [7.627, 2.425, 13.045], [10.023, 3.893, 7.587], [4.656, 0.507, 12.14], [5.2, 11.914, 6.667], [13.877, 6.587, 11.86], [4.76, 9.919, 9.624], [9.985, 8.479, 6.833], [11.37, 7.96, 5.023], [2.629, 0.549, 10.913], [13.411, 7.186, 5.92], [4.658, 12.164, 8.994], [13.688, 4.858, 5.806]], "Te": [[5.265, 4.049, 5.413], [4.93, 6.593, 11.968], [2.942, 2.964, 2.015], [1.249, 12.104, 2.115], [2.73, 8.525, 1.127], [6.339, 8.195, 5.273], [6.042, 13.989, 5.62], [0.194, 5.71, 9.557], [0.786, 8.294, 4.155], [8.698, 1.736, 7.201], [9.245, 12.159, 2.502], [1.936, 4.434, 6.732], [3.04, 6.666, 4.255], [6.123, 10.367, 1.748], [0.136, 9.187, 11.701], [3.178, 8.601, 8.216], [10.243, 4.358, 10.14], [12.696, 11.999, 9.229], [11.67, 6.551, 13.022], [8.68, 9.273, 12.941], [9.132, 7.498, 2.037], [5.388, 5.879, 1.539], [0.208, 1.598, 0.016], [0.143, 12.565, 5.756], [13.06, 2.08, 8.802], [3.41, 10.961, 5.165], [6.27, 13.919, 10.167], [11.894, 10.024, 3.62], [6.322, 3.715, 9.324]]}}, "run_times": ["melt and quench on a learned NEP in LAMMPS, and an anneal on PET-MAD-S 1.6, 6 runs (100 atoms): 1,102 to 1,554 s each on 4 vCPUs (AMD EPYC).", "r²SCAN+rVV10 relaxation in VASP, 6 runs (100 atoms): 507 to 854 s each on 16 vCPUs (AMD EPYC, Intel Xeon).", "r²SCAN response to a field in VASP, with no result, 2 runs: 57 to 80 s each on 16 vCPUs (AMD EPYC).", "r²SCAN+rVV10 elastic constants in VASP, 6 runs (100 atoms): 737 to 1,215 s each on 16 vCPUs (AMD EPYC, Intel Xeon).", "HSE06 levels in VASP, 4 runs (100 atoms): 126 to 149 s each on 16 vCPUs (AMD EPYC).", "r²SCAN optical spectrum in VASP, 4 runs (100 atoms): 361 to 789 s each on 16 vCPUs (AMD EPYC, Intel Xeon).", "r²SCAN response to a field in VASP, 2 runs (100 atoms): 1,627 to 1,932 s each on 16 vCPUs (AMD EPYC, Intel Xeon).", "r²SCAN+rVV10 force constants in VASP, 2 runs (100 atoms): 588 to 713 s each on 16 vCPUs (AMD EPYC, Intel Xeon)."]}